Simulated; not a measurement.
{"series": "The residual resistivity of amorphous Ru–Al–O with Ru:Al about 4:1", "what_changes": "the share of O", "about": "These values are gathered from the members' own records, and the series may have further members that aren't given here. A pair of members is compared in the methods that have both. The methods disagree on it if two put it in opposite orders, each by more than any stated margin, and it's otherwise too close to tell if one is within that margin. Signs are counted likewise. A percentage is null where the mean size is within the margin. Agreement between methods doesn't show that they're right.", "quantities": [{"quantity": "the residual resistivity, in µΩ·cm", "methods_and_checks": ["The Kubo–Greenwood formula on plane-wave DFT in VASP, with our own extrapolation from an added scattering rate η to none, in three glasses of about 140 atoms that a learned potential quenched, with their atoms at rest after relaxations by a learned potential and then PBEsol. The cells' scatter leaves a value unsure by several per cent or more, in all the methods alike, so close members' order is unsure. We haven't tested the size of the glass's cell, or the speed of its quench. This method missed its lab check on glasses. r²SCAN (or PBEsol, for one with moments) was off by a factor of 1.5 on average, where our limit for passing is 1.35, against the measured resistivities of 14 amorphous alloys of transition metals with Si, Al or N. It was too low for 12 of them, and sevenfold too low for the richest in Si. It also put two of Ti with Si in the wrong order, among three pairs that differ only in composition. All were of two elements, only one had N, and none had Cu, Ru, Rh, Ir, B, C, O or two transition metals."], "members": [{"member": "10.0 at.% O", "note": "Its elements have begun to part, on the scale of the whole cell, so the value may depend on the cell's size. A glass began to crystallise in its first quench, and was cooled again faster.", "r²SCAN": 138.0, "PBEsol": 134.0, "LDA": 133.0}, {"member": "25.0 at.% O", "note": "Its elements have begun to part, on the scale of the whole cell, so the value may depend on the cell's size.", "r²SCAN": 195.0, "PBEsol": 189.0, "LDA": 188.0}, {"member": "40.0 at.% O", "note": "Above about 300 µΩ·cm, localisation and the functionals' too small gaps matter, so the true value may be far higher. Its elements have begun to part, on the scale of the whole cell, so the value may depend on the cell's size.", "r²SCAN": 312.0, "PBEsol": 291.0, "LDA": 289.0}], "agreement": {"margin": 10.0, "all methods": {"on_each_member's_sign": {"agree": 3, "disagree": 0}, "on_each_pair's_order": {"agree": 3, "disagree": 0}}, "PBEsol against r²SCAN": {"on_each_member's_sign": {"agree": 3, "disagree": 0}, "on_each_pair's_order": {"agree": 3, "disagree": 0}, "mean_difference": -10.3, "mean_absolute_difference_as_percent_of_the_mean_size": 4.8, "mean_absolute_difference_in_changes_between_members_as_percent_of_their_mean_size": 9.8}, "LDA against r²SCAN": {"on_each_member's_sign": {"agree": 3, "disagree": 0}, "on_each_pair's_order": {"agree": 3, "disagree": 0}, "mean_difference": -11.7, "mean_absolute_difference_as_percent_of_the_mean_size": 5.4, "mean_absolute_difference_in_changes_between_members_as_percent_of_their_mean_size": 10.3}}}]}